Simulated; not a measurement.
{"material": "amorphous Mg₇₀Zn₂₇Au₃", "nominal_atomic_percent": {"Au": 3.0, "Mg": 70.0, "Zn": 27.0}, "how_its_cells_were_made": "The learned potential PET-MAD-S 1.6 cooled 6 melts of about 100 atoms (starting temperature 1100 to 1300 K) at 12 to 15 K/ps, with its pressure corrected to DFT's, to 45% of their starting temperature, and then to 300 K in a few ps. VASP, in r²SCAN at one k-point, without spin, then relaxed each glass's atoms and volume at 0 K. So fast a quench leaves more disorder than a real glass has, and the composition may really crystallise or unmix.", "cells": 6, "density": {"method": "The volume that VASP's r²SCAN gave after the learned potential's quench.", "known_error": "Against 31 measured amorphous metals it was 3% high on average, and its root-mean-square error in a change was 9%.", "g_per_cm3": 3.38}, "resistivity": {"method": "Calculated by the Kubo–Greenwood formula, in r²SCAN without spin, by our plane-wave PAW DFT code, at 500 eV on a shifted 3×3×3 mesh. The formula's delta function is broadened to a half-width of 0.1 eV at 1/e of its height. The cells' conductivities are averaged over the axes and then over the cells. The structure is VASP's relaxed one, with no thermal motion, so the temperature enters only by the Fermi function. Spin–orbit coupling, localisation beyond the cell, and a real sample's impurities, voids and surfaces are left out.", "known_error": "It narrowly missed our bar on 93 measured amorphous metals with under 40% of Mn, Fe and Co. It was about 10% low on average, and the root-mean-square error of the logarithm was 26% (32% among films), against 53% for one constant. By a split made afterwards, the 71 that are based on transition metals give 21% against 28%, with 83% of clearly different pairs in the right order, where our bar is 85%. All ten that measure over 300 µΩ cm came out at 0.4 to 0.7 of that. Only one of the 93 held nitrogen, and none was a boride or phosphide of an early transition metal.", "numerical_tests": "In tests on other cells, a 4×4×4 mesh moved seven resistivities by −2 to +7%. In PBEsol, 200 atoms moved three glasses' by about 1%, and raised a better conductor's by 19%. Our own sum on VASP's matrix elements agreed within 3% in three cells, in r²SCAN and PBEsol.", "cautions": ["Some of these results are doubtful; see the notes after them."], "at_300_k_microohm_cm": 46.3, "its_standard_error_over_the_cells": 1.0, "by_cell_microohm_cm": {"1": 44.3, "2": 43.5, "3": 48.3, "4": 50.7, "5": 47.5, "6": 44.4}, "at_other_broadenings_microohm_cm": {"0.05 eV": 52.3, "0.2 eV": 47.9, "0.4 eV": 55.5}, "notes_on_the_results": {"cautions": ["In cells 1, 2, 3, 4 and 5, the program found no broadening at which the conductivity is level at 300 K.", "Among the 16 checked alloys that were calculated at under 100 µΩ cm, one constant did nearly as well as this method (27% against 24%), and so good a conductor can need a larger cell."]}}, "thermal_conductivity": {"method": "The electrons' part is from the same Kubo–Greenwood sums, in r²SCAN without spin, by our plane-wave PAW DFT code. The vibrations' part is by the harmonic theory of Allen and Feldman, in r²SCAN without spin, by our plane-wave PAW DFT code. That relaxed the atoms of cells 1 and 2 again, and found the force constants by perturbation theory, at 500 eV and Γ with the levels smeared by 0.2 eV. They were interpolated to 4×4×4 wavevectors, and the theory's delta function was given a standard deviation of 0.53 to 0.56 meV. The structure is frozen at every temperature. Anharmonicity and the long free paths of sound waves are left out.", "known_error": "It failed our check on 17 totals from laboratories, with a root-mean-square error of the logarithm of 44%, against 42% for a guess from one resistivity for all. Without one paper's three Fe–Sn films, whose values are indirect, those are 27 and 39%. By a split made afterwards, the seven non-magnetic ones, all bulk glasses of Zr or Pd, give 9 and 15%, but are too few to judge by. The electrons' part has the resistivity's error. In five non-magnetic glasses the vibrations' part was 0.4 to 0.8 of what the measured total leaves after the Wiedemann–Franz law. Only room temperature was compared.", "cautions": ["Some of these results are doubtful; see the notes after them."], "total_at_300_k_w_per_m_k": 15.8, "electrons_part_at_300_k_w_per_m_k": 15.3, "their_lorenz_number_v2_per_k2": 2.37e-08, "vibrations_part_at_300_k_w_per_m_k": 0.52, "total_by_temperature_w_per_m_k": {"100 K": 5.7, "150 K": 8.35, "200 K": 10.9, "250 K": 13.4, "300 K": 15.8, "400 K": 20.7, "500 K": 25.5, "600 K": 30.3}, "notes_on_the_results": {"cautions": ["In cells 1 and 2, some interpolated modes away from Γ are imaginary, and are left out."]}}, "thermopower": {"method": "The same Kubo–Greenwood sums, in r²SCAN without spin, by our plane-wave PAW DFT code.", "known_error": "It isn't converged in the mesh or the broadening, and halving or doubling that flipped its sign in about a third of 270 alloys. In three papers' nine glasses, eight of them based on Ca or Ga, its sign was right, and its root-mean-square error was 4 µV/K, against 6 for guessing zero. It didn't follow their changes with composition.", "at_300_k_microvolt_per_k": 2.4, "its_standard_error_over_the_cells": 2.0, "at_other_broadenings_microvolt_per_k": {"0.05 eV": 0.4, "0.2 eV": 0.8}}, "density_of_states": {"method": "Our sums over the same levels, in r²SCAN without spin, by our plane-wave PAW DFT code, each broadened by exp(−x²/s²) with s = 0.15 eV, and counting both spins.", "known_error": "It wasn't checked against measurements. A measured Sommerfeld coefficient is larger than the bare one, by the electrons' coupling to vibrations and spins.", "at_the_fermi_level_per_ev_and_atom": 0.35, "bare_sommerfeld_coefficient_mj_per_k2_and_mole_of_atoms": 0.83, "by_depth_below_the_fermi_level_per_ev_and_atom": {"0.5 eV": 0.33, "1 eV": 0.33, "1.5 eV": 0.35, "2 eV": 0.34, "2.5 eV": 0.31, "3 eV": 0.3, "3.5 eV": 0.26, "4 eV": 0.25, "4.5 eV": 0.24, "5 eV": 0.27, "5.5 eV": 0.64, "6 eV": 0.22, "6.5 eV": 0.17, "7 eV": 0.16, "7.5 eV": 3.79, "8 eV": 1.91}}, "thermodynamics": {"method": "Our harmonic sums over the modes of cells 1 and 2, in r²SCAN without spin, by our plane-wave PAW DFT code, at constant volume and with no part for electrons or spins.", "known_error": "They weren't checked against measurements. They leave out anharmonicity, expansion, the glass transition and the configurational entropy.", "heat_capacity_j_per_g_k": {"100 K": 0.391, "150 K": 0.491, "200 K": 0.539, "250 K": 0.565, "300 K": 0.579, "400 K": 0.595, "500 K": 0.602, "600 K": 0.606}, "vibrational_entropy_at_300_k_j_per_k_and_mole_of_atoms": 34.8, "zero_point_energy_mev_per_atom": 30.7}, "run_times": ["r²SCAN ground state and Kubo–Greenwood sums in our DFT code, 6 runs (98 to 102 atoms): 164 to 217 s each on 16 vCPUs (AMD EPYC).", "r²SCAN relaxation, perturbation theory and Allen–Feldman sums in our DFT code, 2 runs (98 to 102 atoms): 657 to 2,303 s each on 16 vCPUs (AMD EPYC)."]}